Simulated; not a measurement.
{"formula": "ZnWF6", "space_group": "R-3", "property": "infrared spectrum", "method": {"name": "r²SCAN+U (U = 3 eV on W), from the harmonic vibrations at Γ and the Born charges, with those charges from Berry phases, and with the electronic permittivity in HSE06", "program": "dft", "known_error": "In our tests of r²SCAN on 200 measured infrared and Raman lines of 41 crystals, half of the frequencies were within 1.6% and nine in ten within 7%, soft ones worst, but no intensity was compared with a measurement; none of those tests was on a magnet."}, "notes": ["In our tests HSE06's electronic permittivity was 5% below the measured one in MnO, and 7 to 25% below PBEsol+U's in four oxides.", "By symmetry, the optical modes are 3Ag + 3Eg, seen in Raman spectra alone; and 4Au + 4Eu, seen in infrared spectra alone.", "Only a few kinds of bond are examined in naming a mode's motion, so it may also stretch others.", "The lines are at their harmonic, transverse frequencies. Stability away from Γ wasn't calculated. Intensities are areas, averaged over directions and for a mole of the formula as it's written. A relative one has the largest as 100, and is null where symmetry forbids the line. Brackets give the direction of the field that is absorbed. Only the main shares of the kinetic energy are given.", "The values leave out spin–orbit coupling.", "The remaining notes are on the crystal's structure and ground state.", "The gap in r²SCAN+U may be too narrow, but a U on Mo or W can also open a gap in a crystal that is really a metal.", "The magnetic orders were compared without spin–orbit coupling, which is strong on W, and can change which is lowest.", "r²SCAN+U can choose the wrong magnetic order, or give one to a crystal that really has none."], "caution": "The crystal's structure or ground state is in some doubt; see the notes after the results.", "structure": {"cell": {"a": 5.075, "c": 14.202}, "sites": [["Zn", "3a", 0, 0, 0], ["W", "3b", 0, 0, 0.5], ["F", "18f", 0.0069, 0.3712, 0.2503]], "relaxed_in": "r²SCAN+U (U = 3 eV on W)", "starting_structure": "a calculated one from the Materials Project"}, "values": {"infrared_active_lines": 8, "strongest_line_cm-1": 506, "its_intensity_km_per_mol": 1064, "total_intensity_km_per_mol": 2340, "highest_polar_longitudinal_frequency_cm-1": 638, "lines": [{"frequency_cm-1": 114, "symmetry": "Eg", "relative_intensity": null, "raman_active": true, "kinetic_energy": "F 100%"}, {"frequency_cm-1": 133, "symmetry": "Eu (⊥ c)", "relative_intensity": 14, "raman_active": false, "kinetic_energy": "F 85%"}, {"frequency_cm-1": 175, "symmetry": "Eg", "relative_intensity": null, "raman_active": true, "kinetic_energy": "F 100%"}, {"frequency_cm-1": 177, "symmetry": "Au (∥ c)", "relative_intensity": 11, "raman_active": false, "kinetic_energy": "Zn 56%, F 41%"}, {"frequency_cm-1": 180, "symmetry": "Eu (⊥ c)", "relative_intensity": 5, "raman_active": false, "kinetic_energy": "Zn 50%, F 29%, W 20%"}, {"frequency_cm-1": 200, "symmetry": "Au (∥ c)", "relative_intensity": 7, "raman_active": false, "kinetic_energy": "F 77%, W 23%"}, {"frequency_cm-1": 223, "symmetry": "Ag", "relative_intensity": null, "raman_active": true, "kinetic_energy": "F 100%"}, {"frequency_cm-1": 246, "symmetry": "Ag", "relative_intensity": null, "raman_active": true, "kinetic_energy": "F 100%"}, {"frequency_cm-1": 302, "symmetry": "Eu (⊥ c)", "relative_intensity": 22, "raman_active": false, "kinetic_energy": "F 66%, Zn 21%", "motion": "stretches Zn–F"}, {"frequency_cm-1": 311, "symmetry": "Au (∥ c)", "relative_intensity": 2, "raman_active": false, "kinetic_energy": "F 64%, Zn 26%", "motion": "stretches Zn–F"}, {"frequency_cm-1": 356, "symmetry": "Eg", "relative_intensity": null, "raman_active": true, "kinetic_energy": "F 100%", "motion": "stretches W–F"}, {"frequency_cm-1": 506, "symmetry": "Eu (⊥ c)", "relative_intensity": 100, "raman_active": false, "kinetic_energy": "F 89%", "motion": "stretches W–F"}, {"frequency_cm-1": 514, "symmetry": "Au (∥ c)", "relative_intensity": 60, "raman_active": false, "kinetic_energy": "F 86%", "motion": "stretches W–F"}, {"frequency_cm-1": 649, "symmetry": "Ag", "relative_intensity": null, "raman_active": true, "kinetic_energy": "F 100%", "motion": "stretches W–F and Zn–F"}]}, "ground_state": {"method": "r²SCAN+U", "program": "dft", "energy_above_hull_meV_per_atom": 0, "magnetic_order": "ferromagnetic", "kind_of_order_is_decided_in_this_method": false}, "notes_on_the_results": {"notes": ["The Born charges, as means over directions and each element's atoms, are 2.55 for Zn, 4.33 for W and −1.15 for F. A line's dipole needn't follow from the mean Born charges, since their principal values run from −2.22 to −0.59 for F.", "The remaining notes are on the crystal's structure and ground state.", "The magnetic order is undecided, since the lowest states are too close to rank with confidence.", "The gap depends on the order: in r²SCAN+U and on the same k-points, another state, with opposed spins and no net moment, has a gap that is 0.05 eV wider."]}, "run_times": {"this_property": ["r²SCAN+U finite-difference Γ-point phonons with their ground state (8 atoms, 162 k-points, spin-polarised): 1.8 min on 16 vCPUs (Intel Xeon).", "r²SCAN+U single point with Berry-phase polarisation (8 atoms, 6×6×6 k-mesh, spin-polarised): 8 s on 4 vCPUs (AMD EPYC).", "r²SCAN+U single point with Berry-phase polarisation, 8 runs (8 atoms, 6×6×6 k-mesh, spin-polarised): 9 to 24 s each on 16 vCPUs, summing to 2.3 min.", "HSE06 single point (8 atoms, 50 k-points, spin-polarised): 30 s on 16 vCPUs (Intel Xeon).", "HSE06 DFPT permittivity and Born charges with their ground state (8 atoms, 50 k-points, further k-points of its own for the field's response, spin-polarised): 1.7 min on 16 vCPUs (Intel Xeon).", "Together these used 1.7 vCPU-hours."]}}